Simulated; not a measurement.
{"formula": "CsKAu2Se2", "space_group": "Amm2", "property": "band gap", "method": {"name": "HSE06, without phonons or spin–orbit coupling, but for the values that name the coupling", "program": "dft", "known_error": "In our tests on 150 semiconductors to which it gave 1 to 4 eV, HSE06 missed the measured gap by 0.3 eV on average, and was up to about 1 eV too narrow in ionic ones."}, "notes": ["HSE06's band edges were sought on its k-mesh, at points where the ground state's bands lie at or near their edges, and where its own levels pointed to a narrower gap. So a place that symmetry doesn't fix is usually taken from those bands, and is only rough.", "The change that spin–orbit coupling makes to the gap is from HSE06 made self-consistent with it.", "In our tests on 16 gaps under 4 eV, HSE06 with the coupling was 0.2 eV narrower than measured on average, and it can be 1 eV narrower in an ionic crystal.", "Coordinates of k are in the reciprocal axes of the conventional cell."], "structure": {"cell": {"a": 6.64, "b": 6.808, "c": 8.557}, "sites": [["Cs", "2a", 0, 0, 0], ["K", "2b", 0.5, 0, 0.2732], ["Au", "4c", 0.2478, 0, 0.6205], ["Se", "2a", 0, 0, 0.4101], ["Se", "2b", 0.5, 0, 0.8265]], "relaxed_in": "r²SCAN+rVV10", "starting_structure": "a calculated one from the Open Quantum Materials Database"}, "values": {"band_gap_eV": 2.53, "gap_type": "indirect", "valence_top_at": "zone-boundary point k = (0, 0, 1)", "conduction_bottom_at": "near k = (0, 0, 0.15)", "least_direct_gap_eV": 2.91, "least_direct_gap_at": "near k = (0, 0, 0.18)", "band_gap_with_spin_orbit_eV": 2.44, "least_direct_gap_with_spin_orbit_eV": 2.81}, "ground_state": {"method": "r²SCAN+rVV10", "program": "dft", "energy_above_hull_meV_per_atom": 19, "band_gap_eV": 1.99, "band_gap_with_spin_orbit_eV": 1.89, "magnetic_order": "none"}, "run_times": {"this_property": ["HSE06 single point with band energies, 2 runs (6 atoms): 7 s (3×3×3 k-mesh, bands at 3 k-points) and 13 s (64 k-points, bands at 4 k-points) on 16 vCPUs (AMD EPYC).", "HSE06+SOC single point with band energies (6 atoms, 3×3×3 k-mesh, bands at 3 k-points): 37 s on 16 vCPUs (AMD EPYC).", "Together these used 15 vCPU-minutes."]}}